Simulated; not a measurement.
{"fragment": "Rh(cyclo[CCHCHCHCH])(CH2CHCHCH2)", "formula": "RhC9H10", "face": "Rh(100)", "about": "Part of a network of reactions for the thermal atomic layer deposition of Rh on itself. The slab was cut from the crystal at rev-vdW-DF2's lattice (a = 3.811 Å), and is 7.6 Å thick, with its lowest 60% of atoms held. In rev-vdW-DF2 its surface energy is 14% above that of the lowest face that was tried, (111). In rev-vdW-DF2's tests of this slab with Cl, CO and an adatom, a finer k-mesh than the energies' moved an energy of adsorption by up to 0.01 eV (0.6%), a wider cell (where the site was the same) by 0.007 eV (0.4%), and more held layers by 0.02 eV (1.1%), where the percentages are of those energies' mean size.", "method": "Plane-wave PAW DFT. rev-vdW-DF2 made the structures and vibrations, from starts that learned potentials proposed, and r²SCAN+rVV10, optB88-vdW and RPBE are single points on those structures. optB88-vdW is close kin to rev-vdW-DF2, so their agreement shows little, and RPBE has no dispersion, so it binds large fragments too weakly. A star marks what is adsorbed. Each fragment is alone in its cell on a clean face, where a film that grows is crowded and rough. Energies are electronic, with no zero-point energy unless they say so. The slab is Rh125, with its lowest 75 atoms held, in a cell of 1.82 nm² by 25 Å, with a dipole correction. Its k-mesh is 2×2 shifted for structures and 3×3 shifted for energies, which are extrapolated from a Gaussian smearing of 0.2 eV. Each energy had a search for lower electronic states. rev-vdW-DF2's also tested for a magnet, and the other methods have spin only where it found one. Free molecules and solids were relaxed in rev-vdW-DF2 too, in cells and meshes of their own, and each method has one cutoff for them and the slab. Atoms count as bonded within 1.22 times the sum of their covalent radii plus 0.1 Å, and hollows of different stacking aren't told apart. Wavenumbers are with the slab held still, so by the reduced mass the stretch of a bond to one of its atoms is too low, by up to about half where that atom is much the lighter.", "search": "The learned potential PET-MAD relaxed 112 starts, which were made by docking it at random sites. It then tried 96 changes to the lowest. Another learned potential relaxed 144 more starts. DFT relaxed 4 of the proposed structures.", "known_errors": ["Against 9 binding energies of H, O and small molecules on Ru, Rh and Ir, derived from measurements, the mean absolute error was 0.33 eV (29% of the mean size) in rev-vdW-DF2, 0.49 (43%) in r²SCAN+rVV10, 0.33 (29%) in optB88-vdW and 0.29 (25%) in RPBE. In rev-vdW-DF2, all of them were too strong. RPBE's error is mostly that of NH₃ and two alkanes, which it binds too weakly or not at all. In rev-vdW-DF2, 7 differences between them of over 0.2 eV (0.61 on average) were 25% off, and 100% had the right sign. So rev-vdW-DF2 missed our pass mark (0.2 eV and 25%, with differences under 50% off and 85% right in sign). Trends between faces are barely tested. No measured case had a halogen, a precursor or a large ligand, or was on Mo or a compound.", "In all 26 whole reactions that were checked against tabulated enthalpies (of metal halides, carbonyls and RuO₄), all four methods put the way from the gaseous precursor to the film too far uphill, by a mean 1.6 to 1.9 eV a molecule (47% to 57% of the mean size). Their spread doesn't show this error, and how it's shared among the steps is unknown.", "A random 75 early fragments were searched again, about three times as hard and from another seed. In rev-vdW-DF2 that found a state over 0.1 eV lower (3% of a mean formation energy) in 6 of them, by at most 0.8 eV. The larger ones among them had had about 50 to 65 starts on PET-MAD, where later ones have 112."], "first_starts_that_became_something_else_on_PET-MAD": {"Rh(cyclo[CCCHCHCH])(CH2CHCHCH2)* + H*": 4, "Rh(cyclo[CCHCHCHCH])(CH2CHCCH2)* + H*": 3, "Rh(cyclo[C(CH2CHCHCH2)CHCHCHCH])*": 2, "RhH(cyclo[CCHCHCHCH])(CH2CHCCH2)*": 1, "others": 6}, "formation_energy_eV": {"reaction": "Rh(solid) + 9 CH4(g) → Rh(cyclo[CCHCHCHCH])(CH2CHCHCH2)* + 13 H2(g)", "rev-vdW-DF2": 6.79, "r²SCAN+rVV10": 7.46, "optB88-vdW": 6.86, "RPBE": 10.1, "range": "3.31 eV, 42% of their mean size (0.67 eV without RPBE)", "signs": "agree"}, "in_rev-vdW-DF2": {"bonded": "Rh to 4 Rh; C to 1 Rh (×7)", "bonds_to_the_slab_Å": {"Rh1–Rh(s)": [2.54, 2.56, 2.64, 2.77], "C2–Rh(s)": [2.12], "C5–Rh(s)": [2.21], "C12–Rh(s)": [2.06], "C13–Rh(s)": [2.16], "C15–Rh(s)": [2.27], "C17–Rh(s)": [2.39], "C19–Rh(s)": [2.19]}, "own_bonds_Å": {"C2–C5": 1.47, "Rh1–C7": 2.16, "C5–C7": 1.46, "Rh1–C9": 2.13, "C7–C9": 1.42, "Rh1–C12": 2.07, "C12–C13": 1.49, "C13–C15": 1.47, "C15–C17": 1.45, "C12–C19": 1.48, "C17–C19": 1.45}, "bader_charge_e": -0.29, "bader_charges_e": {"Rh1": 0.24, "C2": -0.12, "C5": -0.07, "C7": -0.08, "C9": -0.11, "C12": -0.21, "C13": -0.11, "C15": -0.11, "C17": -0.1, "C19": -0.1}, "work_function_eV": {"clean": 5.37, "with_it": 4.65}, "d_band_centre_of_the_bonded_atoms_when_clean_eV": -1.69, "largest_move_of_a_slab_atom_Å": 0.19, "wavenumbers_cm-1": "54 60 84 104 114 137 156 196 247 255 285 312 338 397 406 424 464 517 562 601 617 699 727 744 749 764 806 809 852 870 882 908 926 943 945 983 995 1019 1078 1092 1171 1191 1195 1234 1258 1298 1310 1372 1397 1455 2914 2957 2995 3007 3014 3024 3061 3078 3104 3113", "poses_and_their_eV_above_it_on_the_structures_mesh": [["Rh to 4 Rh; C to 1 Rh (×7)", 0.0], ["Rh to 4 Rh; C to 1 Rh (×5); C to 2 Rh", 0.08], ["Rh to 4 Rh; C to 1 Rh (×4); C to 2 Rh (×3)", 0.25]], "structure_Å": "Rh1 0.00 0.00 1.78; C2 1.79 3.72 2.09; H3 2.77 4.18 2.33; H4 0.96 4.27 2.55; C5 1.75 2.27 2.28; H6 2.72 1.79 2.48; C7 0.62 1.68 2.99; H8 -0.25 2.34 3.09; C9 0.65 0.49 3.75; H10 1.61 -0.03 3.91; H11 -0.11 0.31 4.51; C12 -1.49 -1.44 1.92; C13 -1.44 -2.93 1.98; H14 -0.60 -3.44 2.48; C15 -2.82 -3.44 2.09; H16 -3.05 -4.38 2.59; C17 -3.71 -2.29 2.14; H18 -4.71 -2.34 2.56; C19 -2.92 -1.08 2.05; H20 -3.25 -0.12 2.45; Rh(s) 1.53 -1.12 0.05; Rh(s) 1.57 1.63 0.18; Rh(s) -1.23 -1.17 -0.10; Rh(s) -1.18 1.58 0.04; Rh(s) 1.54 4.25 0.05; Rh(s) -1.16 -3.81 0.03; Rh(s) -3.86 -3.82 0.11; Rh(s) -3.88 -1.10 0.08"}, "notes_on_the_results": {"doubts": ["It has a ring that lies on the slab, and holds its Rh by only one carbon, so it's well on the way to splitting."]}, "run_times": ["a search for a fragment's poses with the learned potential PET-MAD (145 atoms): 1,493 s on 16 vCPUs (AMD EPYC).", "relaxations with a learned potential, and not DFT (145 atoms): 51 s on one shared H100.", "rev-vdW-DF2 relaxation of a slab, 5 runs (125 to 145 atoms): 209 to 1,192 s each on 16 vCPUs (AMD EPYC, Intel Xeon).", "a run of the DFT code that needed more memory, 3 runs (125 to 145 atoms): 442 to 912 s each on 16 vCPUs (AMD EPYC, Intel Xeon).", "rev-vdW-DF2 single point on a slab, with a search for lower electronic states, 3 runs (125 to 145 atoms): 364 to 1,073 s each on 32 vCPUs (AMD EPYC, Intel Xeon).", "r²SCAN+rVV10 single point on a slab, with a search for lower electronic states, 2 runs (125 to 145 atoms): 561 to 1,158 s each on 16 vCPUs (Intel Xeon).", "optB88-vdW single point on a slab, with a search for lower electronic states, 2 runs (125 to 145 atoms): 151 to 667 s each on 16 vCPUs (AMD EPYC, Intel Xeon).", "RPBE single point on a slab, with a search for lower electronic states, 2 runs (125 to 145 atoms): 285 to 314 s each on 16 vCPUs (Intel Xeon).", "rev-vdW-DF2 single point on a slab, with a search for lower electronic states (125 atoms): 210 s on 16 vCPUs (Intel Xeon).", "rev-vdW-DF2 force constants of an adsorbate by finite differences in the DFT code, 4 runs (145 atoms): 1,313 to 2,422 s each on 16 vCPUs (AMD EPYC, Intel Xeon)."]}